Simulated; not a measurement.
{"formula": "MgZrPdAg", "space_group": "F-43m", "property": "orbital make-up of the electronic states", "method": {"name": "r²SCAN, with Löwdin's projections of the states", "program": "our DFT code", "known_error": "In our tests on 61 crystals, our DFT code and VASP agreed within 0.05 eV on a centre and 1 point on a share nine times in ten, but another choice of orbitals often changes a share by 10 to 60% of itself, and typically moves a centre by 0.1 eV, or by 0.3 for an early metal's d and 0.7 for a metal's p."}, "notes": ["Our DFT code projects the states on free atoms' orbitals, made orthogonal by Löwdin's method, and our own script averages over energy, so counts and shares are approximate.", "A shell's centre is the mean energy of the middle 80% of its filled states, over all its element's atoms, and its marks are the means around their 10% and 90% points. Its count includes its share of the bonds, so a formally empty shell has one too.", "Energies are from the Fermi level, and states are counted down to −12 eV, or −17 for Zr 4d. A shell may have gaps between its marks, so its centre is a mean and needn't be a level. Weight in a distant band can pull a mark far out, and the centre too.", "Densities of states are of both spins, and are converged to about 5%, except beside narrow peaks and in dips. Those at the Fermi level are averaged over about 0.1 eV, so beside a steep edge they take in its tail.", "The rest of the states lies in shells that aren't named, such as most elements' outer s, or in no orbital, as between the atoms. Most metals' empty p shells aren't projected on, so their neighbours' counts and shares take in part of that weight."], "structure": {"cell": {"a": 6.619}, "sites": [["Mg", "4a", 0, 0, 0], ["Zr", "4b", 0.5, 0.5, 0.5], ["Pd", "4c", 0.25, 0.25, 0.25], ["Ag", "4d", 0.75, 0.75, 0.75]], "relaxed_in": "r²SCAN", "starting_structure": "a calculated one from the Alexandria database"}, "values": {"filled_shells": {"Zr 4d": {"electrons_per_atom": 3.2, "centre_eV": -2.11, "lower_mark_eV": -5.3, "upper_mark_eV": -0.2}, "Pd 4d": {"electrons_per_atom": 9.3, "centre_eV": -3.36, "lower_mark_eV": -4.4, "upper_mark_eV": -2.4}, "Ag 4d": {"electrons_per_atom": 9.7, "centre_eV": -5.55, "lower_mark_eV": -5.9, "upper_mark_eV": -4.5}}, "states_at_the_fermi_level_per_eV_per_atom": 0.73, "mean_states_per_eV_per_atom_in_ranges_from_the_fermi_level": {"−1.5 to 0 eV": 0.55, "−0.3 to 0 eV": 0.68, "0 to 0.3 eV": 0.73, "0 to 1.5 eV": 0.48}, "shares_at_the_fermi_level_percent": {"Zr 4d": 61, "Pd 4d": 9, "Ag 4d": 4, "the rest": 26}, "states_at_the_fermi_level_per_eV_per_atom_of_its_element": {"Zr 4d": 1.78, "Pd 4d": 0.26, "Ag 4d": 0.11}}, "ground_state": {"method": "r²SCAN", "program": "our DFT code", "energy_above_hull_meV_per_atom": 51, "magnetic_order": "none"}, "notes_on_the_results": {"notes": ["Within 1.5 eV of the Fermi level the density of states, per eV and atom and averaged over about 0.1 eV, is highest (0.78) at +0.10 eV. It stays above half of that from −1.43 to +0.38 eV. Within 1.5 eV of the Fermi level it is lowest (0.23) at +0.70 eV."]}, "run_times": {"this_property": ["Our DFT code, r²SCAN single point with density of states (4 atoms, 9×9×9 k-mesh, 17×17×17 k-mesh for the density of states): 11 s on 4 vCPUs (AMD EPYC)."]}}